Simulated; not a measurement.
{"material": "amorphous Ta₇₅Al₂₅ oxide", "nominal_atomic_percent": {"Al": 7.69, "O": 69.23, "Ta": 23.08}, "how_its_cells_were_made": "The learned potential PET-MAD-S 1.6 cooled 6 melts of about 104 atoms (starting temperature 4000 to 4400 K) at 88 to 97 K/ps, with its pressure corrected to DFT's, to 45% of their starting temperature, and then to 300 K in a few ps. VASP, in r²SCAN+rVV10 without spin, then relaxed each glass's atoms and volume at 0 K. Springs kept the hot anions from pairing. So fast a quench leaves more disorder than a real glass has, and the composition may really crystallise or unmix.", "cell": "Number 5 of 6. One cell's values scatter about the glass's.", "atoms_in_the_cell": {"Al": 8, "O": 72, "Ta": 24}, "structure": {"method": "A learned potential's quench, last relaxed in r²SCAN+rVV10 by our DFT code.", "cubic_cell_side_angstrom": 11.24, "positions_angstrom": {"Al": [[2.2, 6.94, 4.0], [8.95, 1.21, 2.53], [2.39, 5.95, 1.35], [10.01, 6.69, 8.74], [6.74, 10.83, 10.34], [4.5, 4.58, 3.61], [6.19, 3.2, 6.09], [7.47, 5.04, 10.14]], "O": [[2.36, 3.69, 7.25], [3.78, 0.75, 6.87], [9.37, 9.12, 5.43], [4.81, 3.15, 7.26], [6.75, 7.71, 1.45], [7.29, 1.92, 2.21], [6.68, 10.23, 5.59], [3.22, 3.6, 4.49], [3.96, 6.56, 0.58], [3.46, 5.86, 2.92], [8.77, 0.84, 4.26], [1.41, 1.4, 5.31], [8.33, 4.39, 3.44], [6.81, 7.87, 6.77], [10.11, 2.1, 7.88], [0.95, 1.29, 2.51], [4.95, 0.98, 0.98], [1.08, 10.0, 3.2], [3.49, 1.25, 3.23], [8.1, 3.72, 9.21], [11.11, 10.52, 8.61], [1.59, 1.08, 7.93], [7.4, 9.77, 9.12], [0.52, 9.2, 0.7], [9.37, 7.93, 0.34], [2.64, 10.86, 1.33], [3.6, 1.75, 9.82], [2.76, 6.12, 5.45], [6.9, 1.19, 9.73], [5.91, 5.51, 2.62], [8.74, 11.22, 7.13], [10.69, 5.42, 9.78], [5.28, 4.64, 5.25], [3.29, 8.24, 3.4], [1.2, 6.64, 0.02], [9.83, 11.05, 1.89], [5.02, 10.42, 10.26], [1.25, 6.85, 2.47], [10.42, 4.66, 4.78], [0.83, 2.92, 9.72], [6.19, 1.83, 4.8], [9.75, 5.97, 7.15], [9.23, 8.34, 8.06], [7.48, 10.31, 0.61], [0.77, 7.71, 4.85], [0.24, 7.77, 8.81], [0.52, 0.71, 11.05], [2.26, 9.48, 7.39], [0.92, 3.8, 3.23], [8.26, 6.84, 4.7], [7.63, 4.21, 6.21], [7.19, 1.9, 7.05], [3.05, 7.79, 9.47], [1.78, 4.36, 0.84], [5.72, 5.09, 10.09], [0.23, 10.29, 5.93], [10.11, 8.34, 2.73], [2.74, 5.07, 9.6], [5.72, 7.78, 4.0], [7.73, 4.58, 0.59], [5.66, 7.65, 9.49], [7.79, 9.37, 3.32], [4.55, 9.14, 1.6], [5.18, 3.25, 2.63], [5.23, 10.76, 3.35], [2.31, 10.43, 10.04], [8.19, 6.51, 9.4], [4.34, 5.9, 7.78], [10.31, 5.64, 1.66], [9.46, 1.1, 10.02], [9.85, 2.65, 2.11], [3.03, 10.37, 4.87]], "Ta": [[3.44, 10.12, 2.97], [1.69, 8.91, 9.06], [8.93, 5.36, 5.65], [8.28, 1.99, 8.74], [11.02, 9.08, 4.27], [8.19, 8.9, 1.54], [7.04, 4.05, 2.17], [4.92, 7.4, 2.21], [0.46, 11.06, 1.41], [1.08, 4.68, 10.35], [11.09, 7.45, 1.11], [3.27, 2.17, 7.99], [4.31, 6.25, 9.72], [10.38, 4.25, 2.88], [3.66, 4.84, 6.41], [7.2, 8.42, 4.89], [5.42, 1.3, 2.74], [9.97, 9.85, 7.22], [7.53, 0.61, 5.62], [1.96, 2.29, 3.8], [7.22, 8.04, 8.57], [2.14, 11.07, 6.32], [11.2, 1.28, 9.2], [3.67, 0.17, 10.91]]}}, "density": {"method": "The volume that VASP's r²SCAN+rVV10 gave after the learned potential's quench.", "known_error": "It was 4% from the measured density (root mean square) in 45 oxide glasses and dense films.", "g_per_cm3": 6.68}, "thermal_conductivity": {"method": "Calculated by the harmonic theory of Allen and Feldman, in r²SCAN+rVV10 without spin, by our plane-wave PAW DFT code. That relaxed the cell's atoms again at its volume, to 0.003 eV/Å, and found its force constants by perturbation theory, at 500 eV and Γ. They were interpolated to 4×4×4 wavevectors, with the long-ranged forces of the Born charges. A mode's diffusivity sums its couplings to the others by the heat flux, and we gave that sum's delta function a Gaussian's standard deviation of 1.1 meV, which is four spacings of the lower half of the modes. The modes have Bose–Einstein statistics, and the structure is frozen at every temperature. Anharmonicity, the long free paths of sound waves, any electrons' heat and a film's interfaces are left out.", "known_error": "It usually reads low, and it failed its check on films. For about 55 bulk oxide glasses at room temperature, it gave a median 0.8 of the measured value, and 0.65 to 1.1 for eight in ten. About a quarter of those were measured as diffusivities, which we multiplied by our own heat capacities. For 19 oxide and nitride films the median was 0.8 too, but that range was 0.5 to 1.6, and it predicted the changes between one laboratory's films no better than assuming none. In–Zn and In–Ga–Zn oxides read 0.45 to 0.75, and no oxide of Hf or Zr could be checked. Other temperatures are nearly unchecked, and the cold values can be much lower still, as Si₃N₄'s was at 100 K.", "at_300_k_w_per_m_k": 0.681, "along_x_y_and_z_at_300_k_w_per_m_k": [0.665, 0.708, 0.671], "by_temperature_w_per_m_k": {"100 K": 0.356, "150 K": 0.478, "200 K": 0.566, "250 K": 0.632, "300 K": 0.681, "400 K": 0.747, "500 K": 0.786, "600 K": 0.81}}, "dielectric_response": {"method": "Perturbation theory in r²SCAN+rVV10 by our DFT code, on a shifted 2×2×2 mesh, with the ions' part from the harmonic modes at Γ. One soft mode can dominate that part in a cell.", "known_error": "These weren't themselves checked against measurements. In 356 oxide cells both constants were a median 2% above those of a method in VASP, whose static constant erred by about 25% against measured oxides. That one was 1.6 to 1.8 times too high for five of nine films with much La or Zr, and only 0.4 to 0.6 of the four highest measured constants, those of Nb₂O₅, SrTa₂O₆, LaLuO₃ and a bismuth borate.", "electronic_dielectric_constant": 3.84, "static_dielectric_constant": 15.5, "mean_born_charges_e": {"Al": 3.34, "O": -2.3, "Ta": 5.79}}, "run_times": ["r²SCAN+rVV10 relaxation, perturbation theory with a field and Allen–Feldman sums in our DFT code (104 atoms): 641 s on 16 vCPUs (AMD EPYC)."]}